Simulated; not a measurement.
{"formula": "CaY2Ag3In3", "space_group": "Amm2", "property": "electric field gradients and quadrupole couplings", "method": {"name": "r²SCAN", "program": "dft", "known_error": "In our tests on 74 crystals, 83 quadrupole couplings of various elements lay typically 10% from the measured ones, and within 25% four times in five, though small ones can be far off."}, "notes": ["The gradients are for atoms at rest. Vzz is the tensor's principal value of largest size. A coupling is the size of eQVzz/h, for the isotope's tabulated quadrupole moment Q (Stone, IAEA, INDC(NDS)-0833, 2021). A site's number counts its element's sites in the structure's order.", "Spin–orbit coupling is left out, which can move the gradients at and beside In. In our tests it moved some heavy elements' by next to nothing, and Bi's in Bi₂Se₃ by over half."], "caution": "Some of these results are doubtful; see the notes after them.", "structure": {"cell": {"a": 3.84, "b": 13.769, "c": 7.962}, "sites": [["Ca", "2a", 0, 0, 0], ["Y", "4d", 0, 0.2003, 0.3996], ["Ag", "2a", 0, 0, 0.6006], ["Ag", "4e", 0.5, 0.1677, 0.1016], ["In", "2b", 0.5, 0, 0.3355], ["In", "4e", 0.5, 0.1342, 0.7332]], "relaxed_in": "r²SCAN", "starting_structure": "a calculated one from the Open Quantum Materials Database"}, "values": {"sites": {"Ca": {"Vzz_1e21_V_per_m2": -0.91, "asymmetry": 0.05, "isotope": "43Ca", "quadrupole_coupling_size_MHz": 0.899, "highest_NQR_line_MHz": 0.193}, "Y": {"Vzz_1e21_V_per_m2": 1.6, "asymmetry": 0.18}, "Ag1": {"Vzz_1e21_V_per_m2": 5.12, "asymmetry": 0.23}, "Ag2": {"Vzz_1e21_V_per_m2": 8.83, "asymmetry": 0.28}, "In1": {"Vzz_1e21_V_per_m2": -10.6, "asymmetry": 0.05, "Vzz_axis": "along b", "isotope": "115In", "quadrupole_coupling_size_MHz": 197, "highest_NQR_line_MHz": 32.9}, "In2": {"Vzz_1e21_V_per_m2": -6.92, "asymmetry": 0.66, "Vzz_axis": "at 85° to its shortest bond (to Ag)", "isotope": "115In", "quadrupole_coupling_size_MHz": 129, "highest_NQR_line_MHz": 20.7}}}, "ground_state": {"method": "r²SCAN", "program": "dft", "energy_above_hull_meV_per_atom": 10, "magnetic_order": "none"}, "notes_on_the_results": {"notes": ["By Löwdin's projections, In1's p orbital along the axis of Vzz holds 0.99 electrons, and the two across it 0.80 each on average; In2's p orbital along the axis of Vzz holds 0.97 electrons, and the two across it 0.82 each on average. These counts move charge from anions to cations, so they compare only between sites with like neighbours, and to about 0.03 electron. In our tests an imbalance of under 0.2 electron followed the gradient poorly.", "At Ca, Y, Ag1 and Ag2, a coarser mesh of k-points may change the gradient by up to a quarter, or by 0.04 × 10²¹ V/m² where it is small."]}, "run_times": {"this_property": ["r²SCAN single point with electric field gradients, 2 runs (9 atoms): 21 s (896 k-points) and 45 s (1,872 k-points) on 16 vCPUs (AMD EPYC).", "r²SCAN single point (9 atoms, 420 k-points): 56 s on 4 vCPUs (AMD EPYC).", "Together these used 21 vCPU-minutes."]}}